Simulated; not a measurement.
{"formula": "Ni3IrCu2", "space_group": "Fddd", "property": "plasma frequency and Fermi velocity", "method": {"name": "r²SCAN", "program": "The DFT code and BoltzTraP2 26.3.1", "known_error": "In our tests on 28 metals, its plasma frequencies missed the measured ones by 13% in the median and were mostly too high, most of all in the magnets Fe and FeSn, at 1.7 and 2.6 times the measured."}, "notes": ["BoltzTraP2 interpolated the bands from 632 irreducible k-points. The sums over the Fermi surface are at 300 K, without spin–orbit coupling. The plasma frequency is Drude's, unscreened. All electrons are taken to have one mean free path λ, which isn't calculated. Correlations that make electrons heavier are left out.", "These are the figures of the magnetic order that is given, and can change much with that order.", "The remaining notes are on the crystal's structure and ground state.", "The magnetic orders were compared without spin–orbit coupling, which is strong on Ir, and can change which is lowest.", "r²SCAN can give a metal moments that are too large, or that the real one lacks, and can choose the wrong order."], "structure": {"origin_choice": 2, "cell": {"a": 5.07, "b": 7.215, "c": 15.138}, "sites": [["Ni", "8a", 0.125, 0.125, 0.125], ["Ni", "16g", 0.125, 0.125, 0.4574], ["Ir", "8b", 0.125, 0.125, 0.625], ["Cu", "16g", 0.125, 0.125, 0.2897]], "relaxed_in": "r²SCAN", "starting_structure": "a calculated one from the Alexandria database"}, "values": {"plasma_frequency_eV": 3.98, "rms_fermi_velocity_1e5_m_per_s": 2.8, "resistivity_times_mean_free_path_1e-16_ohm_m2": 12.1, "lowest_plasma_frequency_eV": 3.72, "highest_plasma_frequency_eV": 4.21, "resistivity_times_mean_free_path_along_best_axis_1e-16_ohm_m2": 10.8, "resistivity_times_mean_free_path_along_worst_axis_1e-16_ohm_m2": 14.6, "spin_polarisation_of_current_percent": 62}, "ground_state": {"method": "r²SCAN", "program": "dft", "energy_above_hull_meV_per_atom": 58, "magnetic_order": "ferromagnetic"}, "notes_on_the_results": {"notes": ["The plasma frequency is 4.21 eV along b, 3.98 along a and 3.72 along c, with a root mean square of 3.98.", "The resistivity times λ is 10.8 × 10⁻¹⁶ Ω m² along a, 11.4 along b and 14.6 along c, with a harmonic mean of 12.1.", "The mean plasma frequency is 3.58 eV for the majority spin and 1.73 eV for the minority spin, which add in squares. In these sums the two spins have 0.20 and 0.69 states per eV and atom, with root-mean-square velocities of 5.38 and 1.38 × 10⁵ m/s. With one relaxation time, the current's spin polarisation is 62%, in favour of the majority spin."]}, "run_times": {"this_property": ["r²SCAN single point with band energies, 6 runs (12 atoms, 720 k-points, spin-polarised): from 21 s (bands at 104 k-points) to 80 s (bands at 316 k-points) on 16 vCPUs, summing to 4.8 min.", "BoltzTraP2, band interpolation and Boltzmann transport, 3 runs (12 atoms, 22 bands): from 11 s (104 irreducible k-points) to 13 s (632 irreducible k-points) on 4 vCPUs (AMD EPYC), summing to 36 s.", "Together these used 78 vCPU-minutes."]}}